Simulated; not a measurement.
{"material": "amorphous SiO₂/largely crystalline HfO₂ with an oxide layer of 50% Ga and 50% Nb", "family": "dipole layers between amorphous silica and largely crystalline hafnia", "design": {"dopant": "Ga", "codopant": "Nb", "share": 50}, "added_cations_1e14_per_cm2": {"Ga": 3.63, "Nb": 3.63}, "method": "Learned potentials made this structure. NEP89 quenched the two films, and PET-MAD relaxed them, and then, with every mass set to 25 u, melted the middle of the stack at 5000 K, held it at 3200 K for 4.5 ps, cooled it to 1400 K in 9 ps and then to 100 K, and relaxed it. r²SCAN at 500 eV (PAW, Γ point, dipole correction) then relaxed it for up to 12 steps, towards 0.12 eV/Å. Atoms tagged 0 stayed where the potentials put them, and those tagged 2 moved as one body. The undoped stacks' and crystalline oxides' values were calculated beforehand in the DFT code, with the same PAW files. A threshold shift is the vacuum step of a blank, which is the same stack with a layer of HfO₂, less this stack's.", "check_against_measurements": "This method missed its check: for six elements, differences between mean shifts were 0.32 V off, where 0.25 was allowed and predicting no change gives 0.44. That supports a large change's direction, and not its size. The other quantities are unchecked. No measured shift was compared for Ga. No measured shift was compared for Nb.", "limits": "There is no silicon channel, gate metal or fixed charge, and the layer was put at the interface by hand. The potentials have no explicit long-range electrostatics. PET-MAD's energies favour large dipoles more than r²SCAN's do, so it probably exaggerates differences between layers. The slab's free faces can set its gap. The melt's height is fixed by an assumed volume for each oxide, which the added thickness mostly repeats.", "note": "This is one small glass. Its step scatters from glass to glass by 0.6 to 1.2 V, depending on the layer, so only the mean of many is a prediction. A state's shares are as the DFT code divides it among the atoms, and another division would give other shares.", "zero_of_the_shifts": "The blank only adds HfO₂ to HfO₂, which should shift nothing, yet its vacuum step lies 0.26 ± 0.05 V from that of the stack with no layer, for an unknown cause. So the zero of these shifts is unsure by about that much, and those from the blank were mostly more negative than the measured ones. This layer's mean shift is negative from the blank and positive from the stack with no layer, so the calculation doesn't show which way it moves a threshold.", "threshold_shift_of_all_cells_V": {"mean": -0.053, "standard_error": 0.07, "cells": 127, "mean_from_the_stack_with_no_layer": 0.209}, "r2SCAN": {"vacuum_step_hafnia_less_silica_eV": -1.448, "slab_gap_eV": 2.835, "highest_filled_state_shares": {"Si": 0.0, "O": 0.94, "Hf": 0.06, "Nb": 0.0, "Ga": 0.0}, "lowest_empty_state_shares": {"Si": 0.0, "O": 0.32, "Hf": 0.03, "Nb": 0.62, "Ga": 0.02}, "threshold_shift_V": -0.485, "largest_force_left_eV_per_angstrom": 0.068, "dopants": {"Ga": {"effective_coordination_number": 4.08, "oxygen_bond_angstrom": 1.853, "share_of_its_oxygens_on_Si": 0.44, "share_of_its_oxygens_on_Hf": 0.5}, "Nb": {"effective_coordination_number": 4.46, "oxygen_bond_angstrom": 1.911, "share_of_its_oxygens_on_Si": 0.44, "share_of_its_oxygens_on_Hf": 0.44}}, "Si_O_Si_bridges": 40, "oxygens_on_one_Si": 16, "O_O_bonds": 0}, "structure_from_the_learned_potentials": {"cell_angstrom": [10.5, 10.5, 29.0], "elements": "Si O O O O Si Si O O O Si O Si O O Si Si O Si Si O O O O O O O Si O O Si O O O O O O O Si O Si Si O O Si O Si O O O O Si O O O O Si O O O Si O O Si O O Si O O Si Si Si O Hf Hf O O O O O O O O Hf O Hf O O O O O Hf O Hf O Hf O O O O O Hf Hf O O Hf Hf O O O O O Hf Hf O O O O Hf Hf O O O O Hf Hf O O O O Hf Hf O O Hf Hf O Hf Hf O O O Hf O Nb O O O Ga O O O O O O O Nb O Ga O Ga O O Ga O O Nb Nb", "tags": "000001011011011100101010101100101100001101100101011011011110000110100100221222121111112221212121122121112212111222111122122112111222222112212211111111111111111111111111", "positions_angstrom": [[2.89, 8.423, 5.618], [7.888, 6.806, 5.966], [8.286, 2.009, 6.944], [9.665, 8.575, 5.47], [4.387, 8.602, 5.042], [3.559, 10.177, 11.895], [6.776, 9.222, 8.499], [4.14, 3.408, 9.692], [8.126, 0.895, 15.776], [8.072, 8.752, 7.635], [4.578, 3.17, 14.477], [9.569, 3.593, 9.732], [1.938, 3.24, 6.685], [7.102, 10.405, 9.493], [5.539, 6.266, 11.341], [9.197, 5.18, 9.664], [1.843, 8.073, 8.159], [3.144, 2.26, 6.205], [6.857, 6.948, 10.614], [1.388, 6.0, 6.16], [6.192, 2.055, 10.409], [4.971, 0.527, 5.453], [8.147, 8.86, 14.016], [1.742, 9.541, 5.26], [7.835, 5.663, 10.41], [8.966, 5.626, 8.154], [10.405, 6.075, 10.253], [8.147, 7.775, 17.618], [0.643, 9.047, 7.618], [0.4, 2.81, 6.381], [10.463, 2.211, 9.864], [2.182, 4.626, 5.922], [1.417, 7.067, 12.052], [2.136, 10.314, 11.15], [7.006, 9.18, 5.208], [5.868, 2.868, 5.897], [1.496, 6.551, 7.691], [10.315, 5.756, 5.862], [1.421, 6.5, 10.54], [6.389, 7.845, 9.349], [8.16, 8.385, 6.041], [6.354, 0.493, 10.808], [3.654, 8.634, 12.494], [10.125, 0.452, 5.99], [8.85, 5.644, 6.531], [1.477, 2.66, 10.446], [0.329, 9.528, 6.08], [1.963, 7.831, 9.737], [4.987, 1.571, 7.956], [7.328, 0.089, 12.065], [9.573, 7.033, 17.516], [9.874, 1.693, 6.962], [7.621, 8.011, 11.578], [9.838, 9.31, 12.387], [2.157, 7.042, 5.182], [9.923, 1.264, 11.033], [8.181, 9.248, 12.423], [2.381, 5.2, 10.352], [5.586, 1.915, 14.703], [5.635, 9.435, 7.372], [4.702, 1.822, 6.364], [6.578, 3.609, 8.258], [3.113, 8.473, 7.235], [2.585, 7.56, 13.046], [1.786, 8.217, 14.3], [1.97, 3.516, 8.27], [2.541, 3.696, 9.75], [10.328, 1.296, 8.447], [8.047, 4.34, 6.067], [5.472, 2.684, 9.087], [7.188, 3.207, 6.789], [5.518, 9.542, 5.759], [3.504, 2.158, 22.13], [0.003, 0.687, 23.523], [2.149, 0.291, 17.682], [6.999, 2.157, 22.134], [5.248, 4.645, 23.9], [5.254, 7.086, 23.951], [5.154, 5.929, 20.152], [5.255, 9.894, 23.896], [8.692, 4.053, 16.498], [3.104, 2.09, 17.786], [7.227, 7.453, 18.928], [7.0, 9.45, 19.74], [6.714, 6.332, 13.73], [7.701, 3.23, 17.994], [0.0, 4.685, 21.943], [10.498, 7.408, 22.137], [0.009, 9.936, 21.939], [2.958, 10.463, 15.814], [1.756, 9.891, 23.894], [5.22, 5.827, 16.876], [3.501, 4.686, 21.944], [3.654, 4.741, 19.824], [0.001, 2.16, 22.137], [4.795, 1.449, 18.947], [1.604, 8.664, 20.333], [3.502, 7.406, 22.14], [8.749, 4.645, 23.898], [0.312, 10.364, 18.507], [7.006, 7.404, 22.131], [3.39, 8.223, 19.453], [10.008, 5.468, 16.294], [1.773, 3.765, 20.297], [1.756, 1.833, 23.946], [3.504, 0.687, 23.521], [2.032, 3.623, 16.839], [8.748, 7.089, 23.958], [10.229, 9.447, 15.938], [8.854, 8.954, 20.355], [4.566, 7.467, 17.845], [3.508, 9.931, 21.939], [7.002, 5.938, 23.527], [8.75, 3.275, 22.425], [4.867, 3.094, 20.112], [0.556, 4.596, 17.966], [5.243, 10.267, 17.354], [9.901, 6.916, 14.735], [7.001, 0.689, 23.525], [8.751, 8.525, 22.422], [5.219, 8.692, 20.3], [1.749, 4.641, 23.899], [8.756, 9.898, 23.89], [2.276, 6.338, 19.669], [4.152, 8.819, 16.321], [1.751, 8.522, 22.422], [8.128, 3.742, 19.844], [3.39, 0.001, 19.266], [2.54, 8.769, 17.625], [5.249, 1.838, 23.953], [5.251, 3.277, 22.425], [5.255, 8.523, 22.424], [1.745, 7.083, 23.952], [7.002, 9.934, 21.942], [10.497, 5.937, 23.528], [7.223, 5.617, 20.0], [6.059, 2.165, 17.345], [1.752, 3.275, 22.423], [3.499, 5.936, 23.53], [9.183, 6.085, 20.106], [8.75, 1.838, 23.952], [7.003, 4.682, 21.943], [0.492, 5.335, 19.875], [3.065, 2.735, 14.962], [5.158, 5.615, 13.081], [7.206, 7.174, 16.398], [3.699, 0.766, 13.069], [5.791, 9.575, 15.033], [6.704, 7.881, 14.774], [8.15, 9.431, 17.727], [4.888, 10.324, 10.952], [8.845, 1.582, 18.308], [1.132, 4.698, 15.48], [6.514, 0.8, 19.591], [5.044, 4.534, 15.249], [0.834, 0.411, 13.787], [6.278, 0.713, 15.948], [4.839, 3.732, 12.946], [0.04, 9.522, 20.079], [4.831, 7.21, 15.308], [0.584, 0.273, 11.972], [6.581, 4.96, 18.08], [0.688, 1.632, 16.663], [2.461, 0.988, 14.368], [3.578, 4.762, 17.632], [3.406, 6.198, 13.344], [10.373, 8.618, 14.348], [9.613, 0.578, 17.035]]}, "structure_after_r2SCAN": {"cell_angstrom": [10.5, 10.5, 29.0], "elements": "Si O O O O Si Si O O O Si O Si O O Si Si O Si Si O O O O O O O Si O O Si O O O O O O O Si O Si Si O O Si O Si O O O O Si O O O O Si O O O Si O O Si O O Si O O Si Si Si O Hf Hf O O O O O O O O Hf O Hf O O O O O Hf O Hf O Hf O O O O O Hf Hf O O Hf Hf O O O O O Hf Hf O O O O Hf Hf O O O O Hf Hf O O O O Hf Hf O O Hf Hf O Hf Hf O O O Hf O Nb O O O Ga O O O O O O O Nb O Ga O Ga O O Ga O O Nb Nb", "tags": "000001011011011100101010101100101100001101100101011011011110000110100100221222121111112221212121122121112212111222111122122112111222222112212211111111111111111111111111", "positions_angstrom": [[2.89, 8.423, 5.618], [7.888, 6.806, 5.966], [8.286, 2.009, 6.944], [9.665, 8.575, 5.47], [4.387, 8.602, 5.042], [3.637, 10.269, 11.981], [6.776, 9.222, 8.499], [4.147, 3.404, 9.691], [8.27, 1.174, 16.047], [8.072, 8.752, 7.635], [4.666, 3.41, 14.676], [9.572, 3.621, 9.73], [1.938, 3.24, 6.685], [7.1, 10.439, 9.458], [5.682, 6.447, 11.601], [9.218, 5.215, 9.674], [1.843, 8.073, 8.159], [3.144, 2.26, 6.205], [6.952, 7.038, 10.725], [1.388, 6.0, 6.16], [6.232, 2.094, 10.401], [4.971, 0.527, 5.453], [8.248, 9.068, 14.078], [1.742, 9.541, 5.26], [7.874, 5.725, 10.444], [8.966, 5.626, 8.154], [10.442, 6.09, 10.268], [8.341, 8.092, 17.873], [0.643, 9.047, 7.618], [0.4, 2.81, 6.381], [10.469, 2.24, 9.859], [2.182, 4.626, 5.922], [1.526, 7.048, 12.078], [2.219, 10.456, 11.241], [7.006, 9.18, 5.208], [5.868, 2.868, 5.897], [1.496, 6.551, 7.691], [10.315, 5.756, 5.862], [1.462, 6.517, 10.557], [6.431, 7.895, 9.446], [8.16, 8.385, 6.041], [6.414, 0.537, 10.801], [3.71, 8.703, 12.496], [10.125, 0.452, 5.99], [8.85, 5.644, 6.531], [1.482, 2.698, 10.448], [0.329, 9.528, 6.08], [1.962, 7.854, 9.738], [4.987, 1.571, 7.956], [7.417, 0.157, 12.039], [9.769, 7.347, 17.787], [9.874, 1.693, 6.962], [7.813, 8.081, 11.633], [9.96, 9.462, 12.478], [2.157, 7.042, 5.182], [9.958, 1.31, 11.054], [8.306, 9.362, 12.46], [2.422, 5.225, 10.322], [5.703, 2.174, 14.91], [5.635, 9.435, 7.372], [4.702, 1.822, 6.364], [6.578, 3.609, 8.258], [3.113, 8.473, 7.235], [2.625, 7.664, 13.08], [1.796, 8.43, 14.249], [1.97, 3.516, 8.27], [2.554, 3.714, 9.743], [10.328, 1.296, 8.447], [8.047, 4.34, 6.067], [5.48, 2.687, 9.083], [7.188, 3.207, 6.789], [5.518, 9.542, 5.759], [3.727, 2.471, 22.428], [0.227, 1.0, 23.822], [2.326, 0.552, 17.884], [7.223, 2.47, 22.433], [5.472, 4.958, 24.198], [5.478, 7.399, 24.249], [5.362, 6.218, 20.446], [5.479, 10.207, 24.194], [8.883, 4.416, 16.711], [3.298, 2.346, 17.967], [7.443, 7.758, 19.198], [7.21, 9.736, 20.05], [6.872, 6.551, 14.005], [7.857, 3.574, 18.17], [0.224, 4.998, 22.241], [10.721, 7.722, 22.436], [0.232, 10.25, 22.237], [3.037, 10.64, 15.975], [1.98, 10.205, 24.192], [5.324, 6.083, 17.114], [3.724, 4.999, 22.243], [3.854, 5.042, 20.118], [0.225, 2.473, 22.435], [4.961, 1.74, 19.17], [1.832, 8.982, 20.625], [3.725, 7.72, 22.439], [8.973, 4.958, 24.197], [0.498, 10.628, 18.763], [7.229, 7.718, 22.43], [3.604, 8.538, 19.711], [10.219, 5.804, 16.534], [1.978, 4.079, 20.596], [1.979, 2.146, 24.245], [3.728, 1.0, 23.82], [2.174, 3.892, 17.114], [8.971, 7.402, 24.256], [10.356, 9.792, 16.06], [9.079, 9.271, 20.655], [4.758, 7.756, 18.074], [3.731, 10.244, 22.238], [7.225, 6.252, 23.825], [8.973, 3.588, 22.724], [5.035, 3.373, 20.352], [0.746, 4.884, 18.242], [5.335, 10.607, 17.543], [10.006, 7.212, 14.993], [7.224, 1.002, 23.824], [8.975, 8.838, 22.721], [5.426, 8.987, 20.585], [1.973, 4.954, 24.197], [8.979, 10.211, 24.189], [2.478, 6.646, 19.939], [4.332, 9.091, 16.537], [1.974, 8.836, 22.721], [8.267, 4.066, 20.024], [3.568, 0.282, 19.501], [2.733, 9.045, 17.881], [5.473, 2.151, 24.251], [5.474, 3.59, 22.723], [5.478, 8.836, 22.722], [1.969, 7.397, 24.251], [7.226, 10.248, 22.24], [10.72, 6.25, 23.827], [7.422, 5.916, 20.258], [6.235, 2.464, 17.563], [1.976, 3.588, 22.721], [3.722, 6.25, 23.828], [9.387, 6.381, 20.427], [8.973, 2.151, 24.25], [7.226, 4.996, 22.242], [0.696, 5.635, 20.154], [3.164, 2.912, 15.096], [5.285, 5.872, 13.371], [7.393, 7.539, 16.649], [3.817, 0.799, 13.207], [5.995, 9.822, 15.304], [6.878, 8.132, 14.994], [8.373, 9.744, 18.023], [4.948, 10.4, 11.016], [9.028, 1.944, 18.516], [1.352, 5.008, 15.755], [6.672, 1.053, 19.802], [5.096, 4.763, 15.49], [0.936, 0.648, 13.867], [6.424, 1.014, 16.166], [4.98, 3.993, 13.169], [0.265, 9.818, 20.368], [4.974, 7.452, 15.513], [0.674, 0.445, 12.053], [6.732, 5.29, 18.29], [0.854, 1.896, 16.919], [2.583, 1.154, 14.489], [3.734, 5.038, 17.922], [3.494, 6.39, 13.563], [10.439, 8.905, 14.485], [9.772, 0.843, 17.314]]}, "run_times": ["melt and quench of 2 cells with the learned potential PET-MAD, 64 runs (168 atoms): 3,096 to 5,842 s each on 4 vCPUs (AMD EPYC, Intel Xeon).", "r²SCAN relaxation, 127 runs (168 atoms): 116 to 860 s each on 16 vCPUs (AMD EPYC, Intel Xeon).", "HSE06 single point, 4 runs (168 atoms): 423 to 811 s each on 16 vCPUs (AMD EPYC, Intel Xeon)."]}